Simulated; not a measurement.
{"formula": "Ba6RhO2", "space_group": "P-1", "property": "relaxed structure and formation energy", "method": {"name": "r²SCAN+rVV10", "program": "dft", "known_error": "On layered crystals in our tests, it missed measured formation enthalpies by 0.08 eV per atom and volumes by 1.9% on average. Its competing phases and elements may have used any of our builds. Put on one zero, their energies agreed within 0.13 meV per atom in nine of ten, but about one magnetic run in fifty ended in another state."}, "notes": ["A learned potential took the relaxation's first steps, and DFT finished it. No distortion of lower symmetry was looked for, except any that an order of spins or orbitals brings, so the crystal may be unstable against one.", "In our tests the cohesive energies of 22 transition metals missed by 0.4 eV per atom on average, and a compound carries its elements' errors in proportion.", "The states at the Fermi level are averaged over about 0.1 eV.", "A label such as Ba1 counts that element's sites, in the structure's order.", "The formation energy is relative to bcc Ba, fcc Rh and O₂ molecules."], "caution": "Some of these results are doubtful; see the notes after them.", "values": {"formation_energy_eV_per_atom": -1.273, "cohesive_energy_eV_per_atom": 4.04, "band_gap_eV": 0.0, "states_at_fermi_level_per_eV_per_atom": 0.38, "unenhanced_sommerfeld_coefficient_mJ_per_K2_per_mol_of_atoms": 0.89, "density_g_per_cm3": 4.06, "volume_Å3_per_atom": 43.58, "magnetic_order": "antiferromagnetic", "kind_of_order_is_decided_in_this_method": true, "net_moment_μB_per_formula_unit": 0.0, "dimensions_of_bonding": 2, "is_polar": false, "nearest_neighbours_Å": {"Ba–O": 2.47, "Ba–Rh": 2.88}, "neighbours": {"Ba1 and Ba6": "2 Rh at 2.88 to 3.12 Å (92 to 97° apart)", "Ba2": "2 O at 2.48 and 2.49 Å (115° apart)", "Ba3": "2 O at 2.52 and 2.59 Å (78° apart) and 1 Rh at 3.32 Å", "Ba4": "1 O at 2.47 Å and 1 Rh at 2.97 Å (O–Ba–Rh 92°)", "Ba5": "3 O (1 at 2.53, 1 at 2.55 and 1 at 2.57 Å) [BaO₃, with angles of 78, 87 and 120°]", "Rh": "6 Ba at 2.88 to 3.32 Å [octahedron, uneven bonds, angles 76 to 101°]", "O1": "4 Ba at 2.47 to 2.57 Å [OBa₄ tetrahedron, angles 102 to 120°]", "O2": "4 Ba at 2.48 to 2.59 Å"}, "shortest_distances_of_other_pairs_Å": {"Ba–Ba": 3.69}, "energy_above_hull_meV_per_atom": null}, "structure": {"cell": {"a": 7.6, "b": 7.975, "c": 13.125, "alpha": 98.73, "beta": 90.24, "gamma": 93.92}, "sites": [["Ba", "2i", 0.1028, 0.2245, 0.4726], ["Ba", "2i", 0.1545, 0.307, 0.1321], ["Ba", "2i", 0.1714, 0.1183, 0.8225], ["Ba", "2i", 0.3249, 0.6833, 0.6966], ["Ba", "2i", 0.3419, 0.8164, 0.0079], ["Ba", "2i", 0.3906, 0.8138, 0.3849], ["Rh", "2i", 0.2547, 0.9637, 0.5797], ["O", "2i", 0.1529, 0.8087, 0.8444], ["O", "2i", 0.3247, 0.1306, 1.0005]], "relaxed_in": "r²SCAN+rVV10", "before_relaxation": {"source": "a calculated one from the Alexandria database", "space_group": "P-1", "cell": {"a": 7.747, "b": 8.12, "c": 13.287, "alpha": 97.95, "beta": 90.5, "gamma": 93.17}, "sites": [["Ba", "2i", 0.1008, 0.2305, 0.4751], ["Ba", "2i", 0.1483, 0.3059, 0.128], ["Ba", "2i", 0.1666, 0.109, 0.8185], ["Ba", "2i", 0.3303, 0.6795, 0.6978], ["Ba", "2i", 0.3438, 0.8211, 0.0118], ["Ba", "2i", 0.3936, 0.8213, 0.3838], ["Rh", "2i", 0.2536, 0.9678, 0.5855], ["O", "2i", 0.1592, 0.8008, 0.8475], ["O", "2i", 0.3247, 0.1321, 0.9993]]}}, "notes_on_the_results": {"notes": ["The energy above the hull has no value, since the competing phases weren't searched for spins that no one atom holds, which could lower them too. Nor were the elements, so the formation energy may be too low. The crystal's state without spin lies at least 95 meV per atom above the hull, by our list of measured and predicted phases in the same method, and perhaps much more.", "Through their 1 to 3 O, Ba2 to Ba5 each share edges with 0 to 2 Ba, and corners with 3 to 6 Ba (Ba–O–Ba 102 to 120°). That count leaves out Rh.", "The strongest bonds, judged by their lengths, form layers, and the shortest contact between those is Ba–Ba at 4.55 Å.", "The spin density's absolute value adds up to 1.94 μB per formula unit, and the moments within atomic spheres, without their signs, to 0.07. Before it's relaxed, this state lies 12.7 meV per atom below the one without spin. Another pattern of the spins is too close in energy to rank, so the pattern is in doubt, and with it the bands near the Fermi level. DFT often gives a metal weak moments that the real one lacks, so this one's may not be real.", "The Ba–Ba contact of 4.55 Å isn't counted as a bond, but is at most 5% longer than the bonds in Ba metal, so the crystal's bonding may well be three-dimensional after all."]}, "run_times": {"relaxation_and_ground_state": ["The learned potential PET-MAD, first guess at the structure, which DFT may not use (18 atoms): 9 s on 4 vCPUs (Intel Xeon).", "r²SCAN+rVV10 single point, 3 runs (18 atoms): from 23 s (18 k-points, spin-polarised) to 74 s (60 k-points, spin-polarised, light settings) on 16 vCPUs, summing to 2.0 min.", "r²SCAN+rVV10 relaxation, 2 runs (18 atoms): 23 s (120 k-points, 2 steps) and 34 s (60 k-points, 8 steps) on 16 vCPUs (AMD EPYC).", "r²SCAN+rVV10 single point, 4 runs (spin-polarised): from 6.5 min (36 atoms, 72 k-points) to 9.5 min (18 atoms, 144 k-points) on 16 vCPUs (Intel Xeon), summing to 33 min.", "r²SCAN+rVV10 single point, 21 runs: from 53 s (18 atoms, 32 k-points, light settings) to 14 min (36 atoms, 16 k-points, spin-polarised, light settings) on 4 vCPUs (Intel Xeon), summing to 2.4 h.", "r²SCAN+rVV10 relaxation, 2 runs (36 atoms, spin-polarised): 6.8 min (72 k-points, 2 steps) and 10 min (36 k-points, 7 steps) on 16 vCPUs (Intel Xeon).", "r²SCAN+rVV10 single point with band energies (36 atoms, 72 k-points, bands at 104 k-points, spin-polarised): 15 min on 16 vCPUs (Intel Xeon).", "Together these used 28 vCPU-hours."]}}